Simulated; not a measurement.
{"formula": "Lu6Ge4O17", "space_group": "P2/c", "property": "point defect", "of": {"defect": "Mg on Lu's site", "site": ["Lu", "4g", 0.073, 0.1617, 0.4266]}, "method": {"name": "r²SCAN supercell at one k-point, searched from several starting structures in PBEsol, corrected for its size, and set against HSE06's band edges", "program": "VASP 6.6.1, with our DFT code for the band edges and the permittivity, and pydefect 0.10.1 for the correction", "known_error": "Twenty-four acceptors' levels were 0.26 eV from measured ones on average, and mostly too deep; formation energies were 0.5 eV off for Schottky and Frenkel pairs, nearly all in halides, and a like calculation of neutral oxygen vacancies was 0.8 eV off."}, "notes": ["Charges from +1 to −1 were calculated, in a supercell of 108 atoms whose images lie 12.0 Å apart. There, at one mean-value k-point, away from Γ, VASP relaxed twelve defect structures with PBEsol, and then, with r²SCAN, the best at each charge that the defect held. A relaxation stops, often at its first step in the second functional, once it is predicted to gain under 4 meV more in the first or 8 meV in the second, and that gain is counted. One that runs out of steps may have up to 50 meV left. The size correction (after Kumagai and Oba) uses a static permittivity of 9.1 to 12.0 by axis. Of three sites it is on the one that is lowest at a charge of −1, by 0.15 and 0.24 eV in PBEsol. Its other charges were started only there, and on another site its levels may differ.", "Only the nearest neighbours are listed, so longer bonds may be left out.", "The remaining notes are on the crystal's structure and ground state.", "The gap in r²SCAN is typically 20 to 30% too narrow, by our tests."], "caution": "Some of these results are doubtful; see the notes after them.", "structure": {"cell": {"a": 10.89, "b": 6.868, "c": 10.528, "beta": 111.58}, "sites": [["Lu", "4g", 0.073, 0.1617, 0.4266], ["Lu", "4g", 0.3304, 0.4053, 0.6946], ["Lu", "4g", 0.4515, 0.2533, 0.0256], ["Ge", "4g", 0.117, 0.3613, 0.8967], ["Ge", "4g", 0.2764, 0.0761, 0.229], ["O", "2e", 0, 0.5296, 0.25], ["O", "4g", 0.0549, 0.1558, 0.9488], ["O", "4g", 0.1286, 0.1426, 0.2482], ["O", "4g", 0.1461, 0.4477, 0.5128], ["O", "4g", 0.2573, 0.1122, 0.6119], ["O", "4g", 0.2597, 0.3239, 0.8623], ["O", "4g", 0.344, 0.2764, 0.1722], ["O", "4g", 0.4005, 0.0222, 0.3872], ["O", "4g", 0.4855, 0.4229, 0.6126]], "relaxed_in": "r²SCAN", "starting_structure": "a measured one from the Crystallography Open Database"}, "values": {"stable_charges": null, "transition_levels": null, "formation_energy_with_fermi_level_at_valence_band_top_eV": null, "formation_energy_with_fermi_level_in_mid_gap_eV": null}, "ground_state": {"method": "r²SCAN", "program": "our DFT code", "energy_above_hull_meV_per_atom": 14, "magnetic_order": "none"}, "notes_on_the_results": {"notes": ["The band edges are HSE06's, by our DFT code, 5.4 eV apart. Aligned by the mean electrostatic potential, HSE06's valence-band top lies 0.88 eV below r²SCAN's, and its conduction-band bottom 0.36 eV above r²SCAN's, whose gap is 4.14 eV with the supercell's settings. Unless it is said below, a deep level stays put while those edges move, so its depth changes by that edge's shift.", "The defect's levels aren't settled, since r²SCAN puts Lu's 4f levels so high that they make much of the valence-band top, and would take a hole that belongs elsewhere.", "What follows is what came out all the same, and none of it is settled. As the Fermi level rises through the gap, the defect's charge goes from 0 to −1. (0/−1) lies 0.89 eV above the valence-band top and 4.49 eV below the conduction-band bottom: its hole traps itself on a single O (one with 1 Ge, 1 Lu and 1 Mg neighbours). That comes from the closed shell's own orbital, counted from the band edge, which avoids the self-interaction that spreads such a carrier. This level moves with that edge, so HSE06's shift is no part of its depth.", "At a charge of −1, it has 6 O at 2.09 to 2.29 Å, where Lu had 6 O at 2.18 to 2.29 Å. At a charge of 0 the defect has the trapped hole. 78% of its orbital is on one O. The O's bond to Ge, of 1.74 Å, lengthens by 0.07 Å, its bond to Mg, of 2.17 Å, lengthens by 0.20 Å, and its bond to Lu, of 2.19 Å, lengthens by 0.14 Å.", "At a charge of +1 it can rearrange, but the best such structure that was found misses being stable by 0.23 eV where it comes nearest: it has 4 O at 2.02 to 2.06 Å, where Lu had 6 O at 2.18 to 2.29 Å (of which 2 O are now 2.51 to 2.64 Å away), and lies 0.5 Å off the site, and one O atom has moved 1.9 Å towards the defect's site.", "Formation energy, not settled: 0.33 eV with the Fermi level in mid-gap (2.13 eV at the valence-band top and −2.36 eV at the conduction-band bottom), under the conditions of growth that favour the defect most, with chemical potentials, counted from the elements at 0 K, of −4.91 eV for Mg and −8.00 eV for Lu, in equilibrium with O₂ gas at 1000 K and 1 bar, solid Lu₂O₃ from the Materials Project, solid Lu₂Ge₂O₇ (structure by analogy) and solid Mg₂GeO₄ from the Materials Project. Where the energy is below zero, the defect would form until it had moved the Fermi level. These energies put the crystal 14 meV per atom above its competing phases of other formulas, which is within the functional's error, so it is taken as level with them, which narrows the chemical potentials' range or fixes them.", "At a charge of 0 the defect can capture an electron from the conduction-band bottom, which frees 4.49 eV. Its luminescence isn't settled, since its levels aren't, so these numbers are only for information. The atoms then move, by 3.3 amu^½ Å in mass-weighted distance, and give 1.19 eV to phonons, so the emission peaks at 3.30 eV. Of that relaxation, 0.32 eV is the correction for the cell's size, mostly for the ions' polarisation beyond it. The motion and its forces are only those within the cell. By the forces that set off that motion, the phonons' mean energy is 57 meV, and so the Huang–Rhys factor is 21. That makes the band 0.61 eV wide at half its height in the cold, and 0.68 eV at 300 K. The two states' parabolas cross 2.3 eV up, which is the classical barrier to capture without light. Any error in HSE06's gap passes into these energies."]}, "run_times": {"this_property": ["Our DFT code, r²SCAN single point (54 atoms, 18 k-points): 12 s on 16 vCPUs (AMD EPYC).", "Our DFT code, HSE06 single point with band energies (54 atoms, 12 k-points, bands at 2 k-points): 5.2 min on 32 vCPUs (AMD EPYC).", "Our DFT code, r²SCAN single point with band energies (54 atoms, 45 k-points, bands at 4 k-points): 24 s on 16 vCPUs (AMD EPYC).", "Our DFT code, r²SCAN DFPT Γ-point phonons, permittivity and Born charges with their ground state (54 atoms, 18 k-points, further k-points of its own for the field's response): 8.8 min on 16 vCPUs (AMD EPYC).", "pydefect, finite-size charge corrections, 21 runs: 2 to 5 s each on 4 vCPUs, summing to 62 s.", "Its runs, timed or not, include those on the perfect crystal, and any on an element, but not those behind its hull of competing phases."]}}